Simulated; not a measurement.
{"formula": "SnO2", "space_group": "P4_2/mnm", "property": "point defect", "of": {"defect": "interstitial O"}, "method": {"name": "HSE06 supercell at one k-point, with the atoms held where r²SCAN left them after a search in PBEsol, and corrected for its size", "program": "VASP 6.6.1, with our DFT code for the band gap and the permittivities, and pydefect 0.10.1 for the correction", "known_error": "This sort of defect wasn't checked systematically, but donors' levels deeper than 0.1 eV were 0.3 eV from measured ones on average, and anion vacancies' 0.5 eV."}, "notes": ["Charges from +2 to −2 were calculated, in a supercell of 72 atoms whose images lie 9.5 Å apart. There, at one mean-value k-point, away from Γ, VASP relaxed 20 defect structures with PBEsol, and then, with r²SCAN, the best at each charge that the defect held. A relaxation stops, often at its first step in the second functional, once it is predicted to gain under 4 meV more in the first or 8 meV in the second, and that gain is counted. One that runs out of steps may have up to 50 meV left. The size correction (after Kumagai and Oba) uses a static permittivity of 9.6 to 11.9 by axis.", "VASP then ran HSE06 on four of the defect's structures and on the perfect cell, with the atoms held. Those are the states that were stable in r²SCAN or might become so, and the hybrid hasn't tested any other charge. The valence-band top is the perfect cell's highest level, moved by r²SCAN's step from its k-point to the true top, and the gap of 2.8 eV is HSE06's by our DFT code. These values leave out spin–orbit coupling, which hardly changes the ground state's gap.", "Each charge's spin was chosen in PBEsol, at a k-point that splits degenerate levels, so a higher one may be the true one. Only the nearest neighbours are listed, so longer bonds may be left out.", "The remaining notes are on the crystal's structure and ground state.", "The gap of an oxide of Zn, Cd, In or tetravalent Sn in r²SCAN is often half the real one."], "caution": "Some of these results are doubtful; see the notes after them.", "structure": {"cell": {"a": 4.76, "c": 3.201}, "sites": [["Sn", "2a", 0, 0, 0], ["O", "4f", 0.3059, 0.3059, 0]], "relaxed_in": "r²SCAN", "starting_structure": "a calculated one from the Materials Project"}, "values": {"host_band_gap_eV": 2.84, "stable_charges": [2, 1, 0], "transition_levels": [{"charges": "+2/+1", "above_valence_band_eV": 0.48, "below_conduction_band_eV": 2.36}, {"charges": "+1/0", "above_valence_band_eV": 0.53, "below_conduction_band_eV": 2.31}]}, "ground_state": {"method": "r²SCAN", "program": "our DFT code", "energy_above_hull_meV_per_atom": 0, "magnetic_order": "none"}, "notes_on_the_results": {"notes": ["As the Fermi level rises through the gap, the defect's charge goes from +2 to +1, then 0. (+2/+1) lies 0.48 eV above the valence-band top and 2.36 eV below the conduction-band bottom. (+1/0) lies 0.53 eV above the valence-band top and 2.31 eV below the conduction-band bottom. No negative state was found to be stable in the gap.", "Counting from the valence-band top, the study from r²SCAN's energies, in the same gap, has (+2/+1) at 0.22 eV; (+1/0) at 0.78 eV.", "At a charge of 0, it has 1 O at 1.53 Å, and one O atom has moved 0.8 Å away from it. At a charge of +1, with one unpaired electron and 83% of the atoms' spin on three O, it has 1 O at 1.43 Å, and one O atom has moved 0.8 Å away from it. At a charge of +2, it has 2 O at 1.51 Å.", "At a charge of +1, HSE06 leaves a force of 1.7 eV/Å, net of any in the perfect cell, on an atom, so that state might gain up to some tenths of an eV by relaxing.", "The charge +1 is stable by only 0.03 eV, which is within this method's error, so it may not be stable at all. In the study in r²SCAN, the last hole at a charge of +2 is bound hardly more deeply, if at all, than one that traps itself in the perfect crystal, which gains 0.19 eV with its self-interaction avoided. So it may belong or pass to the host, and that charge may not be stable. HSE06 often makes so wide a gap too narrow, by a few tenths of an eV or, in the widest, by over 2 eV, so levels may lie further from one edge or both than is given, and one just inside the true gap may be missed.", "The remaining notes are on the crystal's structure and ground state.", "The crystal's relaxation began in space group Pnnm with 6 atoms in the primitive cell, and ended within 0.03 Å of the higher symmetry of space group P4_2/mnm."]}, "run_times": {"this_property": ["Our DFT code, r²SCAN single point (6 atoms, 175 k-points): 5 s on 4 vCPUs (AMD EPYC).", "Our DFT code, HSE06 single point (6 atoms, 175 k-points): 10 s on 16 vCPUs (AMD EPYC).", "Our DFT code, r²SCAN single point with band energies (6 atoms, 250 k-points, bands at 4 k-points): 5 s on 4 vCPUs (AMD EPYC).", "Our DFT code, r²SCAN DFPT Γ-point phonons, permittivity and Born charges with their ground state (6 atoms, 192 k-points, further k-points of its own for the field's response): 42 s on 4 vCPUs (AMD EPYC).", "pydefect, finite-size charge corrections, 21 runs: 2 to 3 s each on 4 vCPUs, summing to 46 s.", "Its runs, timed or not, include those on the perfect crystal, and the semilocal search for the defect's structures."]}}